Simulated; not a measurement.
{"formula": "Pb2CdO2Cl2", "space_group": "C2/m", "property": "band gap", "method": {"name": "HSE06, without phonons or spin–orbit coupling, but for the values that name the coupling", "program": "dft", "known_error": "In our tests on 150 semiconductors to which it gave 1 to 4 eV, HSE06 missed the measured gap by 0.3 eV on average, and was up to about 1 eV too narrow in ionic ones."}, "notes": ["HSE06's band edges were sought on its k-mesh, at points where the ground state's bands lie at or near their edges, and where its own levels pointed to a narrower gap. So a place that symmetry doesn't fix is usually taken from those bands, and is only rough.", "The change that spin–orbit coupling makes to the gap is from HSE06 made self-consistent with it.", "In our tests on five halides of Tl or Pb, HSE06's gap with the coupling was 0.4 to 1.0 eV narrower than the measured one.", "Coordinates of k are in the reciprocal axes of the conventional cell."], "values": {"band_gap_eV": 3.35, "gap_type": "indirect", "valence_top_at": "zone-boundary point k = (1, 0, 0)", "conduction_bottom_at": "near k = (1.08, 0, −0.38)", "least_direct_gap_eV": 3.5, "least_direct_gap_at": "near k = (1.08, 0, −0.38)", "band_gap_with_spin_orbit_eV": 3.2, "least_direct_gap_with_spin_orbit_eV": 3.37}, "structure": {"cell": {"a": 12.288, "b": 3.807, "c": 7.677, "beta": 123.52}, "sites": [["Pb", "4i", 0.183, 0, 0.7587], ["Cd", "2a", 0, 0, 0], ["O", "4i", 0.1947, 0, 0.0688], ["Cl", "4i", 0.432, 0, 0.7014]], "relaxed_in": "r²SCAN+rVV10", "starting_structure": "a calculated one from the Materials Project"}, "ground_state": {"method": "r²SCAN+rVV10", "program": "dft", "energy_above_hull_meV_per_atom": 0, "band_gap_eV": 2.73, "band_gap_with_spin_orbit_eV": 2.58, "magnetic_order": "none"}, "run_times": {"this_property": ["HSE06 single point with band energies, 2 runs (7 atoms): 9 s (30 k-points, bands at 2 k-points) and 16 s (72 k-points, bands at 3 k-points) on 16 vCPUs (AMD EPYC).", "HSE06+SOC single point with band energies (7 atoms, 30 k-points, bands at 2 k-points): 78 s on 16 vCPUs (AMD EPYC).", "Together these used 27 vCPU-minutes."]}}